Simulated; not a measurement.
{"formula": "CaMg6In6", "space_group": "Immm", "property": "electric field gradients and quadrupole couplings", "method": {"name": "r²SCAN", "program": "dft", "known_error": "In our tests on 74 crystals, 83 quadrupole couplings of various elements lay typically 10% from the measured ones, and within 25% four times in five, though small ones can be far off."}, "notes": ["The gradients are for atoms at rest. Vzz is the tensor's principal value of largest size. A coupling is the size of eQVzz/h, for the isotope's tabulated quadrupole moment Q (Stone, IAEA, INDC(NDS)-0833, 2021). A site's number counts its element's sites in the structure's order.", "Spin–orbit coupling is left out, which can move the gradients at and beside In. In our tests it moved some heavy elements' by next to nothing, and Bi's in Bi₂Se₃ by over half."], "caution": "Some of these results are doubtful; see the notes after them.", "values": {"sites": {"Ca": {"Vzz_1e21_V_per_m2": -0.58, "asymmetry": 0.94, "isotope": "43Ca", "quadrupole_coupling_size_MHz": 0.572, "highest_NQR_line_MHz": 0.111}, "Mg1": {"Vzz_1e21_V_per_m2": 0.36, "asymmetry": 0.56, "isotope": "25Mg", "quadrupole_coupling_size_MHz": 1.75, "highest_NQR_line_MHz": 0.498}, "Mg2": {"Vzz_1e21_V_per_m2": -0.39, "asymmetry": 0.87, "isotope": "25Mg", "quadrupole_coupling_size_MHz": 1.86, "highest_NQR_line_MHz": 0.504}, "In1": {"Vzz_1e21_V_per_m2": -8.98, "asymmetry": 0.19, "Vzz_axis": "along b (towards a neighbouring In)", "isotope": "115In", "quadrupole_coupling_size_MHz": 168, "highest_NQR_line_MHz": 27.9}, "In2": {"Vzz_1e21_V_per_m2": -16.6, "asymmetry": 0.63, "Vzz_axis": "along b", "isotope": "115In", "quadrupole_coupling_size_MHz": 310, "highest_NQR_line_MHz": 49.9}, "In3": {"Vzz_1e21_V_per_m2": -12.2, "asymmetry": 0.94, "Vzz_axis": "along b", "isotope": "115In", "quadrupole_coupling_size_MHz": 227, "highest_NQR_line_MHz": 35.0}}}, "structure": {"cell": {"a": 6.127, "b": 9.762, "c": 10.474}, "sites": [["Ca", "2a", 0, 0, 0], ["Mg", "4h", 0, 0.2579, 0.5], ["Mg", "8k", 0.25, 0.25, 0.25], ["In", "4g", 0, 0.3487, 0], ["In", "4i", 0, 0, 0.3418], ["In", "4j", 0.5, 0, 0.1749]], "relaxed_in": "r²SCAN", "starting_structure": "a calculated one from the Alexandria database"}, "ground_state": {"method": "r²SCAN", "program": "dft", "energy_above_hull_meV_per_atom": 34, "magnetic_order": "none"}, "notes_on_the_results": {"notes": ["By Löwdin's projections, In1's p orbital along the axis of Vzz holds 0.92 electrons, and the two across it 0.86 each on average; In2's p orbital along the axis of Vzz holds 1.21 electrons, and the two across it 0.71 each on average; In3's p orbital along the axis of Vzz holds 1.22 electrons, and the two across it 0.84 each on average. These counts move charge from anions to cations, so they compare only between sites with like neighbours, and to about 0.03 electron. In our tests such counts followed large changes of a gradient, but not always those of about 10%.", "At Ca, Mg1 and Mg2, a coarser mesh of k-points may change the gradient by up to a quarter, or by 0.04 × 10²¹ V/m² where it is small.", "Where the asymmetry is near 1, Vzz's sign and axis say little."]}, "run_times": {"this_property": ["r²SCAN single point with electric field gradients, 2 runs (13 atoms): 9 s (288 k-points) and 14 s (576 k-points) on 16 vCPUs (AMD EPYC).", "r²SCAN single point (13 atoms, 288 k-points): 14 s on 16 vCPUs (AMD EPYC).", "Together these used 9.9 vCPU-minutes."]}}